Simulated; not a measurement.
{"formula": "Ge0.5Y0.5Te", "space_group": "Fm-3m", "property": "random alloy", "of": {"alloy": "Ge1-xYxTe", "x": 0.5}, "method": {"name": "r²SCAN+rVV10 on a special quasirandom cell of 60 atoms, at 0 K and without the entropy of mixing", "program": "The DFT code, and icet 4.0 for the arrangement", "known_error": "We have no test on such alloys, and in our tests on eight alloys of two metals, the mixing energy missed the measured or fitted one by 17 meV per atom on average, and by 48 in Cu–Au."}, "notes": ["Ge and Y differ by an odd number of valence electrons. The cell has no spin and no defect to compensate that, where a real alloy may trap or compensate its carriers.", "Neither end member was found to have moments, and the cell was calculated without spin.", "The distances are means over each shared site's 6 nearest atoms in the structure that is given, and leave out any bond that the cell has formed since.", "The formation energy is relative to hcp Y (ferromagnetic in r²SCAN+rVV10, unlike the real metal; the moments lower that metal by about 40 meV per Y atom), diamond Ge and trigonal Te."], "caution": "Some of these results are doubtful; see the notes after them.", "structure": {"cell": {"a": 6.202}, "sites": [[{"Ge": 0.5, "Y": 0.5}, "4a", 0, 0, 0], ["Te", "4b", 0.5, 0.5, 0.5]], "relaxed_in": "r²SCAN+rVV10", "starting_structure": "one between the relaxed GeTe and YTe, both begun in the structure of GeTe, which is a calculated one from the Materials Project"}, "values": {"mixing_energy_meV_per_atom": -57.8, "interaction_parameter_eV_per_shared_site": -0.462, "formation_energy_eV_per_atom": -0.839, "density_g_per_cm3": 5.8, "volume_Å3_per_atom": 29.8, "volume_above_vegards_law_percent": 8.2, "mean_lengths_of_the_given_structures_bonds_Å": {"Ge–Te": 3.25, "Y–Te": 3.14}}, "ground_state": {"method": "r²SCAN+rVV10", "program": "dft", "energy_above_hull_meV_per_atom": 231}, "notes_on_the_results": {"notes": ["The cell didn't keep the structure that is given, since its atoms moved up to 1.8 Å from their sites, so its values are those of a distorted form.", "The cell has no gap in r²SCAN+rVV10, so HSE06 wasn't run.", "By a learned potential, GeTe would distort in this structure and gain 24 meV per atom. Its energy and volume leave that out, while the alloy's cell was free to distort, so the mixing energy may be too low, and the departure from Vegard's law may be the distortion's.", "By a learned potential, YTe would distort in this structure and gain 7 meV per atom. Its energy and volume leave that out, while the alloy's cell was free to distort, so the mixing energy may be too low, and the departure from Vegard's law may be the distortion's.", "Among measured and predicted phases the hull is of Y2Te3 (Fddd), GeTe (R-3m) and Ge, and lies 289 meV per atom below the end members in this structure, from which the mixing energy is taken.", "The mixing energy takes the end members on their usual meshes, and would be −57.1 meV per atom with them on the cell's own k-points. In our tests on small cells of metals, the k-points left errors of up to 4 meV per atom in the mixing energy.", "Two Ge atoms in the cell lie only 2.52 Å apart, against 3.81 for the nearest two of Y, so its values may be those of bonded pairs.", "The structure is the supercell's average, in GeTe's symmetry, and the atoms lie up to 1.76 Å from its sites. A learned potential took the relaxation's first steps, and DFT finished it."]}, "run_times": {"this_property": ["r²SCAN+rVV10 single point, 3 runs (2 atoms): from 3 s (6×6×6 k-mesh, spin-polarised) to 5 s (6×6×6 k-mesh) on 4 vCPUs (AMD EPYC), summing to 11 s.", "r²SCAN+rVV10 relaxation (2 atoms, 7×7×7 k-mesh, 4 steps): 3 s on 4 vCPUs (AMD EPYC).", "r²SCAN+rVV10 single point with band energies, 6 runs (2 atoms, 432 k-points): from 2 s (bands at 34 k-points) to 4 s (bands at 3 k-points) on 4 vCPUs (AMD EPYC), summing to 16 s.", "r²SCAN+rVV10+SOC single point with band energies (2 atoms, 6×6×6 k-mesh, bands at 9 k-points): 6 s on 4 vCPUs (AMD EPYC).", "r²SCAN+rVV10+SOC single point with density of states (2 atoms, 14×14×14 k-mesh): 12 s on 16 vCPUs (AMD EPYC).", "The learned potential PET-MAD, first guess at the structure, which DFT may not use (2 atoms): 7 s on 4 vCPUs (AMD EPYC).", "r²SCAN+rVV10 single point, 7 runs (2 atoms): from 3 s (1,024 k-points, light settings) to 19 s (1,920 k-points) on 4 vCPUs (Intel Xeon), summing to 61 s.", "r²SCAN+rVV10 single point (60 atoms, 4×4×4 k-mesh): 5.2 min on 16 vCPUs (Intel Xeon).", "r²SCAN+rVV10 relaxation, 5 runs (2 atoms): from 3 s (9×9×9 k-mesh, 2 steps) to 9 s (7×7×7 k-mesh, spin-polarised, 8 steps) on 4 vCPUs (Intel Xeon), summing to 34 s.", "r²SCAN+rVV10 relaxation (60 atoms, 3×3×3 k-mesh, 8 steps): 5.6 min on 16 vCPUs (Intel Xeon).", "r²SCAN+rVV10 single point with band energies (2 atoms, 9×9×9 k-mesh, bands at 132 k-points): 5 s on 4 vCPUs (Intel Xeon).", "The learned potential PET-MAD, relaxations of the shaken end members, with the choice of their supercell (60 atoms): 78 s on 4 vCPUs (AMD EPYC).", "icet and the learned potential PET-MAD, search for a special quasirandom structure, and its relaxation to start DFT from (60 atoms): 99 s on 4 vCPUs (AMD EPYC).", "r²SCAN+rVV10 relaxation, unconverged, 5 runs (60 atoms, 3×3×3 k-mesh, 6 steps): 5.4 to 6.7 min each on 16 vCPUs, summing to 30 min.", "Together these used 11 vCPU-hours.", "Of these, the runs added for a random alloy's supercell (methods run: r²SCAN+rVV10, a learned potential) used 11 vCPU-hours.", "A calculation may also rest on runs that weren't added for it.", "Its runs, timed or not, include those on its pure end members."]}}